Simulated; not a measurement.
{"formula": "Ca2Si8PoO20", "space_group": "I422", "property": "Bader charges", "method": {"name": "r²SCAN, with Bader's analysis of the density", "program": "our DFT code", "known_error": "In our tests on over 100 crystals, our DFT code's and VASP's mean charges of an element differed by 0.01 e in the median, and by about 0.3 e at most, in perchlorates, where our DFT code's match a calculation with all the electrons."}, "notes": ["Sites are numbered by element in the order of the structure's list, and are given only where an element's atoms differ by 0.05 e or more.", "A Bader charge is not an oxidation state: in a salt it's usually smaller, and in an alloy it also counts how the atoms share the space.", "Our own script averages the atoms' charges, and gives any maximum of the density on a bond between two like atoms of a non-metal or metalloid to those atoms.", "The values leave out spin–orbit coupling.", "The remaining notes are on the crystal's structure and ground state.", "Nearly all the compounds of Po from which the hull is built are copies of like elements' compounds, so a missing competing phase is likelier than usual.", "Without spin–orbit coupling, the gap in r²SCAN of a compound of Pb, Bi or Po can be far wider than the real one, as it is in PbTe and Bi₂Te₃.", "With spin–orbit coupling a gap in r²SCAN is usually too narrow, so it needn't be nearer the real one than the gap without."], "structure": {"cell": {"a": 7.382, "c": 14.912}, "sites": [["Ca", "4c", 0, 0.5, 0], ["Si", "16k", 0.1745, 0.2474, 0.6458], ["Po", "2a", 0, 0, 0], ["O", "8j", 0.209, 0.709, 0.25], ["O", "16k", 0.0443, 0.2501, 0.3761], ["O", "16k", 0.1023, 0.2496, 0.9203]], "relaxed_in": "r²SCAN", "starting_structure": "a guess, made by putting other elements into another crystal's structure, with its cell estimated from like compounds, by learned potentials and a fit to DFT's volumes"}, "values": {"mean_charges_e": {"Ca": 1.64, "Si": 3.35, "Po": 2.74, "O": -1.64}, "charges_of_unlike_sites_e": {"O1": -1.7, "O2": -1.7, "O3": -1.56}, "mean_basin_volumes_Å3": {"Ca": 11.7, "Si": 2.8, "Po": 14.0, "O": 16.9}}, "ground_state": {"method": "r²SCAN", "program": "our DFT code", "energy_above_hull_meV_per_atom": 16, "magnetic_order": "none"}, "notes_on_the_results": {"notes": ["The basins leave out 2% of the cell, where the density is under 0.001 electrons per bohr³."]}, "run_times": {"this_property": ["Our DFT code, r²SCAN single point with Bader charges (31 atoms, 5×5×5 k-mesh): 20 s on 16 vCPUs (Intel Xeon)."]}}